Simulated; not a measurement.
{"formula": "MgPdCu", "space_group": "Cm", "property": "electric field gradients and quadrupole couplings", "method": {"name": "r²SCAN", "program": "our DFT code", "known_error": "In our tests on 74 crystals, 83 quadrupole couplings of various elements lay typically 10% from the measured ones, and within 25% four times in five, though small ones can be far off."}, "notes": ["The gradients are for atoms at rest. Vzz is the tensor's principal value of largest size. A coupling is the size of eQVzz/h, for the isotope's tabulated quadrupole moment Q (Stone, IAEA, INDC(NDS)-0833, 2021). A site's number counts its element's sites in the structure's order."], "caution": "Some of these results are doubtful; see the notes after them.", "values": {"sites": {"Mg1": {"Vzz_1e21_V_per_m2": 0.89, "asymmetry": 0.42, "isotope": "25Mg", "quadrupole_coupling_size_MHz": 4.3, "highest_NQR_line_MHz": 1.25}, "Mg2": {"Vzz_1e21_V_per_m2": -0.61, "asymmetry": 0.03, "isotope": "25Mg", "quadrupole_coupling_size_MHz": 2.93, "highest_NQR_line_MHz": 0.879}, "Pd1": {"Vzz_1e21_V_per_m2": 5.39, "asymmetry": 0.11, "isotope": "105Pd", "quadrupole_coupling_size_MHz": 86.1, "highest_NQR_line_MHz": 25.8}, "Pd2": {"Vzz_1e21_V_per_m2": 6.22, "asymmetry": 0.96, "isotope": "105Pd", "quadrupole_coupling_size_MHz": 99.3, "highest_NQR_line_MHz": 26.5}, "Cu1": {"Vzz_1e21_V_per_m2": -3.04, "asymmetry": 0.68, "Vzz_axis": "at 53° to its shortest bond (to Cu)", "isotope": "63Cu", "quadrupole_coupling_size_MHz": 16.2, "highest_NQR_line_MHz": 8.69}, "Cu2": {"Vzz_1e21_V_per_m2": 4.19, "asymmetry": 0.27, "Vzz_axis": "at 57° to its shortest bond (to Cu)", "isotope": "63Cu", "quadrupole_coupling_size_MHz": 22.3, "highest_NQR_line_MHz": 11.3}}}, "structure": {"cell": {"a": 8.32, "b": 3.975, "c": 5.398, "beta": 105.09}, "sites": [["Mg", "2a", 0, 0, 0], ["Mg", "2a", 0.306, 0, 0.6361], ["Pd", "2a", 0.3335, 0, 0.1591], ["Pd", "2a", 0.6447, 0, 0.8028], ["Cu", "2a", 0.6598, 0, 0.3159], ["Cu", "2a", 0.98, 0, 0.4769]], "relaxed_in": "r²SCAN", "starting_structure": "a calculated one from the Open Quantum Materials Database"}, "ground_state": {"method": "r²SCAN", "program": "our DFT code", "energy_above_hull_meV_per_atom": 82, "magnetic_order": "none"}, "notes_on_the_results": {"notes": ["By Löwdin's projections, Cu1's d orbitals hold 9.83 electrons, and dxy + dx²−y² − (dxz + dyz)/2 − dz² is +0.01, with z along the axis of Vzz; Cu2's d orbitals hold 9.83 electrons, and dxy + dx²−y² − (dxz + dyz)/2 − dz² is −0.01, with z along the axis of Vzz. These counts move charge from anions to cations, so they compare only between sites with like neighbours, and to about 0.03 electron. A positive imbalance makes Vzz more positive, but uneven p orbitals, which aren't counted, often outweigh it.", "The gradient at Pd1 and Pd2 is what is left of large parts that cancel. In our repeats of gradients over 0.3 × 10²¹ V/m² that passed our other checks, our DFT code's and VASP's sizes differed by over a quarter at 3 of 36 sites of Pd and 12 of 55 of Pt.", "At Mg1, Mg2, Pd1 and Pd2, a coarser mesh of k-points may change the gradient by up to a quarter, or by 0.04 × 10²¹ V/m² where it is small.", "Where the asymmetry is near 1, Vzz's sign and axis say little."]}, "run_times": {"this_property": ["Our DFT code, r²SCAN single point with electric field gradients, 2 runs (6 atoms): 34 s (2,160 k-points) and 60 s (4,500 k-points) on 16 vCPUs (AMD EPYC).", "Our DFT code, r²SCAN single point (6 atoms, 972 k-points): 67 s on 4 vCPUs (AMD EPYC).", "Together these used 30 vCPU-minutes."]}}